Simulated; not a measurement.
{"formula": "Ca2Pd3Sn2", "space_group": "C2/m", "property": "plasma frequency and Fermi velocity", "method": {"name": "r²SCAN", "program": "The DFT code and BoltzTraP2 26.3.1", "known_error": "In our tests on 28 metals, its plasma frequencies missed the measured ones by 13% in the median and were mostly too high, most of all in the magnets Fe and FeSn, at 1.7 and 2.6 times the measured."}, "notes": ["BoltzTraP2 interpolated the bands from 1016 irreducible k-points. The sums over the Fermi surface are at 300 K, without spin–orbit coupling. The plasma frequency is Drude's, unscreened. All electrons are taken to have one mean free path λ, which isn't calculated. Correlations that make electrons heavier are left out."], "structure": {"cell": {"a": 11.596, "b": 3.98, "c": 7.284, "beta": 114.26}, "sites": [["Ca", "4i", 0.3834, 0, 0.2362], ["Pd", "2a", 0, 0, 0], ["Pd", "4i", 0.11, 0, 0.4387], ["Sn", "4i", 0.3396, 0, 0.7608]], "relaxed_in": "r²SCAN", "starting_structure": "a calculated one from the Alexandria database"}, "values": {"plasma_frequency_eV": 3.73, "rms_fermi_velocity_1e5_m_per_s": 5.71, "resistivity_times_mean_free_path_1e-16_ohm_m2": 22.0, "lowest_plasma_frequency_eV": 2.82, "highest_plasma_frequency_eV": 4.96, "resistivity_times_mean_free_path_along_best_axis_1e-16_ohm_m2": 13.0, "resistivity_times_mean_free_path_along_worst_axis_1e-16_ohm_m2": 36.6}, "ground_state": {"method": "r²SCAN", "program": "dft", "energy_above_hull_meV_per_atom": 77, "magnetic_order": "none"}, "notes_on_the_results": {"notes": ["The plasma frequency is 4.96 eV along b, 3.05 at 13° from the normal to the ab plane and 2.82 at 13° from a, with a root mean square of 3.73. On their own k-mesh, these sums have 0.36 states per eV and atom at the Fermi level.", "The resistivity times λ is 13.0 × 10⁻¹⁶ Ω m² along b, 31.4 at 16° from the normal to the ab plane and 36.6 at 16° from a, with a harmonic mean of 22.0."]}, "run_times": {"this_property": ["r²SCAN single point with band energies, 5 runs (7 atoms, 300 k-points): from 8 s (bands at 396 k-points) to 19 s (bands at 320 k-points) on 16 vCPUs, summing to 76 s.", "BoltzTraP2, band interpolation and Boltzmann transport, 3 runs (7 atoms): from 5 s (4 bands, 144 irreducible k-points) to 8 s (5 bands, 1,016 irreducible k-points) on 4 vCPUs (Intel Xeon), summing to 19 s.", "Together these used 22 vCPU-minutes."]}}